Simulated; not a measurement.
{"formula": "Ag7TaS6", "space_group": "Pc", "property": "doping limits", "method": {"name": "r²SCAN supercells of the charged native defects, at one k-point, corrected for their size, and set against HSE06's band edges", "program": "VASP 6.6.1, with our DFT code for the band edges and the permittivity, and pydefect 0.10.1 for the correction", "known_error": "Where two crystals' limits differed by 0.75 eV or more, the one with the lower value had reached the higher measured carrier density in 26 of 26 p-type pairs, mostly against three oxides, and 36 of 47 n-type ones, and in wide gaps the limits can be too hopeful by 0.7 eV or more."}, "notes": ["A limit is the Fermi level at which the first of these native defects costs nothing, and says nothing of whether a dopant dissolves or is shallow.", "The remaining notes are on the crystal's structure and ground state.", "r²SCAN puts Cu's and Ag's filled d levels too high, so such a compound's gap is typically 0.6 to 1.1 eV too narrow, and can close."], "caution": "The crystal's structure or ground state is in some doubt; see the notes after the results.", "structure": {"cell": {"a": 7.75, "b": 7.264, "c": 13.249, "beta": 126.58}, "sites": [["Ag", "2a", 0, 0.0147, 0], ["Ag", "2a", 0.0302, 0.4277, 0.9606], ["Ag", "2a", 0.2802, 0.4695, 0.7588], ["Ag", "2a", 0.4436, 0.1406, 0.9361], ["Ag", "2a", 0.6183, 0.2134, 0.7972], ["Ag", "2a", 0.8293, 0.344, 0.5662], ["Ag", "2a", 0.9599, 0.0347, 0.1987], ["Ta", "2a", 0.5727, 0.2479, 0.2615], ["S", "2a", 0.4624, 0.2341, 0.3892], ["S", "2a", 0.4212, 0.0115, 0.1198], ["S", "2a", 0.443, 0.4931, 0.6381], ["S", "2a", 0.8188, 0.273, 0.0325], ["S", "2a", 0.9391, 0.2471, 0.3629], ["S", "2a", 1.0669, 0.2691, 0.7964]], "relaxed_in": "r²SCAN", "starting_structure": "a measured one from the Crystallography Open Database"}, "values": {"host_band_gap_eV": 1.69, "p_type_limit_above_valence_band_eV": null, "n_type_limit_below_conduction_band_eV": 0.43, "growth_for_these_limits": "the best for each doping"}, "ground_state": {"method": "r²SCAN", "program": "our DFT code", "energy_above_hull_meV_per_atom": 8, "magnetic_order": "none"}, "notes_on_the_results": {"notes": ["The limits are from vacancies of Ag, Ta and S; the vacancy of a whole Ag₅TaS₄ ion; interstitial Ag, Ta and S; the antisites S on Ag, S on Ta, Ag on S, Ta on S, Ta on Ag and Ag on Ta. Of the sites of Ag and S, only three each were calculated. Net charges are in brackets, with any spin. With its electrons paired, each is taken at its usual charges, or, if it has none, at growing charges of both signs, up to one that is too great for it, and beyond 4 only as far as its ions' full charges lead. Unpaired electrons are tried where one of those states has a level for them. A listed state needn't be the defect's stable one anywhere in the gap, and at a high charge may include carriers that the host traps beside it. No molecular ion was calculated as an interstitial. The supercell has 56 atoms, and its images lie 10.6 Å apart. There, at one mean-value k-point, away from Γ, VASP relaxed 122 defect structures with PBEsol, and then, with r²SCAN, each defect's best at each charge that it held. A relaxation stops, often at its first step in the second functional, once it is predicted to gain under 4 meV more in the first or 8 meV in the second, and that gain is counted. One that runs out of steps may have up to 50 meV left. The size correction (after Kumagai and Oba) uses a static permittivity taken as 12.2 to 17.5 by axis. In our DFT code's perturbation theory with r²SCAN a polar vibration is too near zero in frequency to fix the permittivity, and that vibration is taken as real and very soft.", "Aligned by the mean electrostatic potential, HSE06's valence-band top lies 0.45 eV below r²SCAN's, and its conduction-band bottom 0.15 eV above r²SCAN's, whose gap is 1.09 eV with the supercell's settings. These values leave out spin–orbit coupling, which hardly changes the ground state's gap. The chemical potentials are bounded by the crystal's competing phases, calculated in our DFT code with r²SCAN at 0 K. Any lower form of its own formula is ignored. These energies put the crystal 8 meV per atom above its competing phases of other formulas, which is within the functional's error, so it is taken as level with them, which narrows the chemical potentials' range or fixes them.", "p-type limit: not settled, since the whole cell rearranged around S on Ag (3+), which might pin first. The structures that did settle put it at 0.42 eV or more, counted from the valence-band top into the gap. With the Fermi level at that value, interstitial Ag (+) costs nothing. This is with chemical potentials, counted from the elements at 0 K, of −0.17 eV for Ag, −3.95 eV for Ta and −0.04 eV for S, in equilibrium with solid Ag₂S from the Materials Project, solid Ag₃TaS₄ (structure by analogy) and solid AgS₂ (structure by analogy). The limit depends on how stable solid AgS₂ really is, for which only a predicted structure was used.", "In that growth, with the Fermi level at the valence-band top, the formation energies, in the order in which the donors would pin it, are −0.42 eV for interstitial Ag (+), 0.56 eV for Ag on S (+), 3.64 eV for interstitial Ta (5+), 0.85 eV for S on Ta (+), 3.73 eV for interstitial Ta (4+, spin 1/2), 1.39 eV for S on Ag (+), 2.99 eV for the S vacancy (2+), 2.28 eV for the S vacancy (+, spin 1/2), 6.57 eV for Ta on S (2+, spin 1/2) and 7.40 eV for Ta on S (+). Where a defect costs more at a greater charge, by these energies it never takes that charge with the Fermi level in the gap. For a lower form of the S vacancy (2+), a lower form of interstitial Ta (5+), a lower form of Ta on S (+), Ta on S (3+), Ta on S (5+), Ta on S (7+) and Ta on Ag (4+) there is only a rough estimate from PBEsol, by which each would pin the Fermi level later. Interstitial Ag (+) has 3 S at 2.51 to 2.71 Å and 4 Ag at 2.83 to 2.92 Å, and 2 Ag atoms have moved 0.8 to 1.1 Å away from it.", "n-type limit: 0.43 eV, counted from the conduction-band bottom into the gap. With the Fermi level there, the Ag vacancy (−) costs nothing. This is with chemical potentials, counted from the elements at 0 K, of 0.00 eV for Ag, −3.10 eV for Ta and −0.37 eV for S, in equilibrium with elemental Ag, solid Ag₂S from the Materials Project and solid Ag₃TaS₄ (structure by analogy).", "In that growth, with the Fermi level at the conduction-band bottom, the formation energies, in the order in which the acceptors would pin it, are −0.43 eV for the Ag vacancy (−), 1.36 eV for Ag on Ta (4−), 1.09 eV for Ag on Ta (3−, spin 1/2), 1.20 eV for interstitial S (2−), 2.17 eV for the S vacancy (2−), 1.38 eV for interstitial S (−, spin 1/2), 2.83 eV for Ag on S (2−, spin 1/2), 1.56 eV for Ag on S (−), 1.82 eV for the S vacancy (−, spin 1/2), 2.04 eV for S on Ta (−) and 7.33 eV for Ta on S (−, spin 1). Where a defect costs more at a greater charge, by these energies it never takes that charge with the Fermi level in the gap. For a lower form of the S vacancy (2−), the Ta vacancy (5−), the Ag₅TaS₄ vacancy (2−), S on Ta (3−), S on Ta (5−), Ag on S (3−), a lower form of Ta on S (−, spin 1) and Ta on S (3−) there is only a rough estimate from PBEsol, by which each would pin the Fermi level later. Around the Ag vacancy (−), one Ag atom nearby moves 1.3 Å, to lie between two empty sites, and then has 4 S at 2.56 to 2.77 Å and 1 Ag at 2.93 Å.", "S on Ta (3+), S on Ta (2+), Ag on S (3+) and Ag on S (2+) are left out, since each doesn't hold that charge here, and takes electrons from the valence band or from distant atoms. S on Ta (7−) and Ta on S (2−) are left out, since each doesn't hold that charge here, and gives electrons to the conduction band or to distant atoms. Whether a defect holds a charge was tested only in PBEsol or r²SCAN, so a state that is left out might be held with the Fermi level between r²SCAN's band edge and HSE06's. A hole or an electron in a wide orbital that is made of a band's own states is taken to move with that band's edge from r²SCAN to HSE06. The formation energies above include that change, which is 0.89 eV for the S vacancy (2+) and 0.89 eV for S on Ag (+).", "The remaining notes are on the crystal's structure and ground state.", "The crystal's relaxation moved far from the starting structure.", "Learned potentials relaxed some other structures of this formula and put them higher, and DFT didn't calculate them, so one may still be lower."]}, "run_times": {"this_property": ["Our DFT code, r²SCAN single point (28 atoms, 18 k-points): 32 s on 4 vCPUs (AMD EPYC).", "Our DFT code, HSE06 single point with band energies (28 atoms, 24 k-points, bands at 3 k-points): 7.0 min on 32 vCPUs (AMD EPYC).", "Our DFT code, r²SCAN single point with band energies (28 atoms, 32 k-points, bands at 4 k-points): 16 s on 16 vCPUs (AMD EPYC).", "Our DFT code, r²SCAN DFPT Γ-point phonons, permittivity and Born charges with their ground state (28 atoms, 36 k-points, further k-points of its own for the field's response): 8.7 min on 16 vCPUs (AMD EPYC).", "Our DFT code, r²SCAN DFPT Γ-point phonons with their ground state (28 atoms, 150 k-points): 22 min on 16 vCPUs (AMD EPYC).", "pydefect, finite-size charge corrections, 149 runs: 1 to 4 s each on 4 vCPUs (AMD EPYC), summing to 6.6 min.", "Its runs, timed or not, include those on the perfect crystal, and any on an element, but not those behind its hull of competing phases."]}}